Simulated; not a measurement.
{"fragment": "AlI3", "formula": "AlI3", "covered_by": "dmap*, 4 in the cell, or 2.4 a nm²", "abbreviations": {"dmap": "1-dimethylamino-2-propoxide, C5H12NO"}, "face": "NiAl(110)", "about": "Part of a network of reactions for the thermal atomic layer deposition of NiAl on itself. The slab was cut from the crystal at rev-vdW-DF2's lattice (a = 2.881 Å), and is 6.2 Å thick, with its lowest 50% of atoms held and Al and Ni outermost. In rev-vdW-DF2 it had the lowest surface energy of 8 endings of 5 low-index faces that aren't polar, each in its smallest cell, at chemical potentials midway between those of the film's equilibria with its two neighbouring solids. In rev-vdW-DF2's tests of this slab with Cl, CO and an adatom, a finer k-mesh than the energies' moved an energy of adsorption by up to 0.02 eV (1.2%), a wider cell (where the site was the same) by 0.01 eV (1.1%), and more held layers by 0.04 eV (2.9%), where the percentages are of those energies' mean size.", "method": "Plane-wave PAW DFT in our DFT code. rev-vdW-DF2 made the structures and vibrations, from starts that learned potentials proposed, and r²SCAN+rVV10, optB88-vdW and RPBE are single points on those structures. optB88-vdW is close kin to rev-vdW-DF2, so their agreement shows little. RPBE has no dispersion, so it binds large fragments too weakly, to the slab and to each other. A star marks what is adsorbed. Energies are electronic, with no zero-point energy unless they say so. PET-MAD ran with D3 dispersion. The slab is Al56Ni56, with its lowest 56 atoms held, in a cell of 1.64 nm² by 27.5 Å, with a dipole correction. Its k-mesh is 2×2 shifted for structures and 3×3 for energies, which are extrapolated from a Gaussian smearing of 0.2 eV. Each energy had a search for lower electronic states. rev-vdW-DF2's also tested for a magnet, and the other methods have spin only where it found one. In a bond or a structure the slab's atoms are marked (s) and the layer's (l), and z is from the slab's highest atom under the layer alone. Atoms count as bonded within 1.22 times the sum of their covalent radii plus 0.1 Å, and hollows of different stacking aren't told apart. Wavenumbers are with the slab held still, so by the reduced mass the stretch of a bond to one of its atoms is too low, by up to about half where that atom is much the lighter. The layer is held still too, so the stretch of a heavy atom's bond to one of its light atoms can be several times too low. The layer's copies are spectators, and whatever the equation names is added to them. Every structure has that same count, which stay whole on the slab but are arranged anew, and its energy is taken against the layer alone, as its own search arranged it, which needn't be the lowest way. What is added can squeeze the spectators into the rest of a small cell, which can cost more than on a wide face at this coverage. Only a metal atom that is added, bare or in a complex, may bond to spectators, and not if one of its ligands is their like. Any other bond to one counts as another species, and so as another step. Whether such a layer would form, or last at a process's temperature, isn't tested here.", "the_layer_alone_in_rev-vdW-DF2": {"copies_by_their_bonds": {"N to 1 Al; O to 1 Al and 1 Ni": 2, "N to 1 Al; O to 1 Al": 1, "O to 2 Al": 1}}, "known_errors": ["Against 9 binding energies of H, O and small molecules on Ru, Rh and Ir, derived from measurements, the mean absolute error was 0.33 eV (29% of the mean size) in rev-vdW-DF2, 0.49 (43%) in r²SCAN+rVV10, 0.33 (29%) in optB88-vdW and 0.29 (25%) in RPBE. In rev-vdW-DF2, all of them were too strong. RPBE's error is mostly that of NH₃ and two alkanes, which it binds too weakly or not at all. In rev-vdW-DF2, 7 differences between them of over 0.2 eV (0.61 on average) were 25% off, and 100% had the right sign. So rev-vdW-DF2 missed our pass mark (0.2 eV and 25%, with differences under 50% off and 85% right in sign). Trends between faces are barely tested. No measured case had a halogen, a precursor or a large ligand, or was on Mo or a compound.", "In all 26 whole reactions that were checked against tabulated enthalpies (of metal halides, carbonyls and RuO₄), all four methods put the way from the gaseous precursor to the film too far uphill, by a mean 1.6 to 1.9 eV a molecule (47% to 57% of the mean size). Their spread doesn't show this error, and how it's shared among the steps is unknown.", "That check is of clean faces. Among spectators only two values were checked, water's binding among O on Ru and CO's barrier to burning among O on Rh (with 0.44 of a layer, against the measured 0.5), and the mean absolute error was 0.18 eV (20% of the mean size) in rev-vdW-DF2, 0.33 (37%) in r²SCAN+rVV10, 0.18 (21%) in optB88-vdW and 0.27 (30%) in RPBE. These are too few for a pass.", "A lower arrangement may exist. A fragment that is no step's reactant has seldom had such a start.", "Of 161 random states and tops on covered faces, a search twice as long from another seed found one lower by over 0.1 eV for 29 (18%), by 1.12 eV at most, and only a higher one for 25. It found one for 1 of the 2 that had none.", "In 14 random cases with no spin in the narrower cells, VASP's r²SCAN+rVV10 gave the saddles' heights over their two ends within 0.008 eV of this program's on average (1.0% of their mean size), and 0.04 eV at worst."], "search": "The learned potential PET-MAD relaxed 56 starts, and then 32 changes to the lowest. The starts brought the free molecule down onto the layer or into a hole in it, or took its poses from the clean face, so a lower form may lie behind a barrier. Some were set aside, as it broke up (15 starts). Another learned potential relaxed the lowest again. DFT relaxed 5 of the proposed structures.", "reaction": "AlI3(g) → AlI3*", "its_energy_eV": {"covered": {"rev-vdW-DF2": -1.58, "r²SCAN+rVV10": -1.82, "optB88-vdW": -1.72, "RPBE": 0.16, "range": "1.98 eV, 150% of their mean size (0.24 eV without RPBE)", "signs": "differ, but only by RPBE's"}, "clean": {"rev-vdW-DF2": -2.06, "r²SCAN+rVV10": -2.22, "optB88-vdW": -2.06, "RPBE": -0.83}}, "rise_from_the_clean_face_eV": {"rev-vdW-DF2": 0.48, "r²SCAN+rVV10": 0.39, "optB88-vdW": 0.34, "RPBE": 1.0, "range": "0.66 eV, 119% of their mean size (0.14 eV without RPBE)", "signs": "agree"}, "in_rev-vdW-DF2": {"bonded": "Al to 2 Al and 2 Ni; I to 1 Al and 1 Ni", "bonded_on_the_clean_face": "Al to 2 Al and 1 Ni; I to 1 Al (×2); I to 1 Ni", "bonds_to_the_slab_Å": {"Al1–Ni(s)": [2.33, 2.81], "Al1–Al(s)": [2.95, 3.03], "I2–Ni(s)": [2.7], "I2–Al(s)": [2.97]}, "own_bonds_Å": {"Al1–I2": 2.79, "Al1–I3": 2.59, "Al1–I4": 2.63}, "bader_charge_e": -0.13, "bader_charges_e": {"Al1": 1.76, "I2": -0.53, "I3": -0.67, "I4": -0.7}, "work_function_eV": {"the_layer_alone": 2.76, "with_it": 3.73}, "wavenumbers_cm-1": "26 37 44 47 56 66 74 88 109 197 288 320", "to_the_nearest_spectators_Å": ["I2–H(l) 2.89", "I3–H(l) 3.01", "I2–N(l) 3.55"], "structure_Å": "Al1 0.00 0.00 1.55; I2 1.73 2.14 2.02; I3 -1.94 0.80 3.07; I4 1.30 -1.67 3.11; Al(s) 1.65 -1.36 -0.47; Al(s) -0.83 2.03 -0.54; Ni(s) -0.71 -0.47 -0.61; Ni(s) 1.56 1.15 -0.49; Al(s) 1.66 3.77 -0.45; H(l) 4.17 3.65 2.39; H(l) -4.28 -0.85 4.00; N(l) -0.36 4.14 4.08"}, "notes": ["Some of the clean face's values are from a cell of another width."], "doubts": ["Some of these results are doubtful; see the notes after them."], "notes_on_the_results": {"doubts": ["On PET-MAD 15 of 56 starts of AlI3* broke up, so it may split where it reaches the slab, as most of those starts put it in a ready hole in the layer. Its state is only the lowest that stayed whole.", "On PET-MAD 35 of 112 starts of AlI3* on the clean face broke up, so it may split as it lands. Its state is only the lowest that stayed whole."]}, "run_times": ["a search for a fragment's layers with the learned potential PET-MAD (283 atoms): 6,608 s on 16 vCPUs (AMD EPYC).", "anneals by molecular dynamics, and relaxations with a learned potential, and not DFT (188 atoms): 114 s on one shared H100.", "relaxations with a learned potential, and not DFT, 2 runs (188 to 192 atoms): 1 to 2 s each on one shared H100.", "rev-vdW-DF2 relaxation of a slab in our DFT code, 10 runs (188 to 192 atoms): 220 to 588 s each on 16 vCPUs (AMD EPYC, Intel Xeon).", "rev-vdW-DF2 single point on a slab in our DFT code, with a search for lower electronic states, 4 runs (188 to 192 atoms): 56 to 1,444 s each on 16 vCPUs (AMD EPYC, Intel Xeon).", "a search for a fragment's poses with the learned potential PET-MAD (116 atoms): 779 s on 16 vCPUs (AMD EPYC).", "a search for a fragment's poses among spectators with the learned potential PET-MAD (192 atoms): 3,813 s on 16 vCPUs (Intel Xeon).", "r²SCAN+rVV10 single point on a slab in our DFT code, with a search for lower electronic states, 4 runs (188 to 192 atoms): 571 to 1,009 s each on 16 vCPUs (AMD EPYC, Intel Xeon).", "optB88-vdW single point on a slab in our DFT code, with a search for lower electronic states, 4 runs (188 to 192 atoms): 96 to 202 s each on 16 vCPUs (AMD EPYC, Intel Xeon).", "RPBE single point on a slab in our DFT code, with a search for lower electronic states, 4 runs (188 to 192 atoms): 74 to 220 s each on 16 vCPUs (AMD EPYC, Intel Xeon).", "rev-vdW-DF2 force constants of an adsorbate by finite differences in our DFT code (192 atoms): 1,069 s on 16 vCPUs (Intel Xeon).", "rev-vdW-DF2 relaxation with a molecule's height held in our DFT code, with the learned potential PET-MAD choosing the steps, 2 runs (192 atoms): 500 to 716 s each on 16 vCPUs (AMD EPYC).", "a run of our DFT code that needed more memory, 2 runs (188 to 192 atoms): 411 to 1,285 s each on 16 vCPUs (AMD EPYC, Intel Xeon).", "rev-vdW-DF2 single point on a slab in our DFT code, with a search for lower electronic states, 2 runs (188 to 192 atoms): 356 to 1,235 s each on 32 vCPUs (AMD EPYC)."]}